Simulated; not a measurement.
{"formula": "BeTe", "space_group": "F-43m", "property": "surface energy and band edges", "of": {"face": "(1 1 0)", "termination": "BeTe, with BeTe at 2.00 Å beneath it as cut"}, "method": {"name": "r²SCAN on a slab, with HSE06 for the band edges that are marked so", "program": "dft", "known_error": "In our tests on ten faces, ionisation energies were on average 0.4 eV off in HSE06 and 0.8 in r²SCAN, and up to 1.1 and 1.7 too low (MgO), and seven faces' affinities 0.3 and 0.4 eV off on average, and up to 0.9 and 1.2; the surface energy is untested."}, "notes": ["The band edges are the crystal's own, and leave out the face's states in the gap.", "The cut breaks 8.8 Be–Te (2.45 Å) bonds per nm², for the two new faces together.", "The slab is bare and stoichiometric. A learned potential (PET-OMat) chose its cut and starting positions, from which r²SCAN relaxed it, with its middle held. A reconstruction may have been missed.", "The remaining notes are on the crystal's structure and ground state.", "The gap in r²SCAN is typically 20 to 30% too narrow, by our tests.", "With spin–orbit coupling a gap in r²SCAN is usually too narrow, so it needn't be nearer the real one than the gap without."], "structure": {"cell": {"a": 5.658}, "sites": [["Be", "4a", 0, 0, 0], ["Te", "4c", 0.25, 0.25, 0.25]], "relaxed_in": "r²SCAN", "starting_structure": "a calculated one from the Materials Project", "slab": {"atoms": 22, "thickness_A": 22.0, "surface_cell": {"a": 4.0, "b": 5.66, "gamma": 90.0}}}, "values": {"surface_energy_J_per_m2": 0.45, "ionisation_energy_eV": 5.43, "electron_affinity_eV": 3.06, "ionisation_energy_hse06_eV": 5.67, "electron_affinity_hse06_eV": 2.98, "gap_at_face_eV": 2.01, "empty_surface_states_below_conduction_bottom_eV": 0.37, "tensile_surface_stress_averaged_over_directions_N_per_m": 0.3, "outer_atoms_move_out_from_slab_middle_A": {"Be": -0.48, "Te": 0.14}}, "ground_state": {"method": "r²SCAN", "program": "dft", "energy_above_hull_meV_per_atom": 0, "magnetic_order": "none"}, "notes_on_the_results": {"notes": ["The values leave out spin–orbit coupling, which takes the crystal's gap from 2.37 to 2.09 eV, and can move both band edges."]}, "run_times": {"this_property": ["The learned potential PET-OMat, first guess at the structure, which DFT may not use (2 atoms): 8 s on 4 vCPUs (AMD EPYC).", "The learned potential PET-OMat, screening and relaxations of candidate slabs, 4 runs (at most 128 atoms): from 19 s (1 face) to 77 s (7 faces) on 16 vCPUs, summing to 2.9 min.", "r²SCAN relaxation in a fixed cell (16 atoms, 12 k-points, cell with vacuum, 3 steps): 27 s on 4 vCPUs (AMD EPYC).", "r²SCAN relaxation in a fixed cell, 3 runs (cell with vacuum): from 16 s (22 atoms, 12 k-points, 3 steps) to 31 s (24 atoms, 9 k-points, 5 steps) on 16 vCPUs, summing to 68 s.", "r²SCAN single point, 10 runs: from 3 s (2 atoms, 285 k-points) to 58 s (32 atoms, 16 k-points, cell with vacuum) on 4 vCPUs, summing to 3.4 min.", "r²SCAN single point, 6 runs: from 8 s (2 atoms, 4,900 k-points) to 4.5 min (72 atoms, 42 k-points, cell with vacuum) on 16 vCPUs, summing to 11 min.", "r²SCAN single point with band energies, 2 runs (cell with vacuum): 22 s (22 atoms, 20 k-points, bands at 33 k-points) and 55 s (32 atoms, 16 k-points, bands at 17 k-points) on 16 vCPUs.", "r²SCAN single point with band energies, 2 runs (2 atoms, bands at 1 k-point): 1 s (6×6×6 k-mesh) and 1 s (5×5×5 k-mesh) on 4 vCPUs (AMD EPYC).", "HSE06 single point, 3 runs: from 3 s (2 atoms, 6×6×6 k-mesh) to 87 s (24 atoms, 9 k-points, cell with vacuum) on 16 vCPUs, summing to 2.4 min.", "Together these used 5.2 vCPU-hours.", "These runs were for 4 cuts of its faces together."]}}